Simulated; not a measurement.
{"formula": "LaPdAgAl2", "space_group": "P4/nmm", "property": "relaxed structure and formation energy", "method": {"name": "r²SCAN", "program": "dft", "known_error": "On alloys and other crystals with few anions or none in our tests, it missed measured formation enthalpies by 0.05 eV per atom and volumes by 1.5% on average. Its competing phases and elements may have used any of our builds. Put on one zero, their energies agreed within 0.13 meV per atom in nine of ten, but about one magnetic run in fifty ended in another state."}, "notes": ["A learned potential took the relaxation's first steps, and DFT finished it. No distortion of lower symmetry was looked for, except any that an order of spins or orbitals brings, so the crystal may be unstable against one.", "The hull is built from a list of measured and predicted phases of these elements, in the same method. Most of those were relaxed by a learned potential and then loosely by DFT, which in a few left the potential's cell as it was.", "In our tests the cohesive energies of 22 transition metals missed by 0.4 eV per atom on average, and a compound carries its elements' errors in proportion.", "The states at the Fermi level are averaged over about 0.1 eV.", "A label such as Al1 counts that element's sites, in the structure's order.", "The formation energy is relative to double hcp La, fcc Pd (ferromagnetic in r²SCAN, unlike the real metal; the moments lower that metal by about 10 meV per Pd atom), fcc Ag and fcc Al.", "Our list of phases has no other structure of this formula, so none was compared."], "structure": {"origin_choice": 2, "cell": {"a": 4.422, "c": 10.533}, "sites": [["La", "2c", 0.25, 0.25, 0.2442], ["Pd", "2a", 0.75, 0.25, 0], ["Ag", "2c", 0.25, 0.25, 0.6376], ["Al", "2b", 0.75, 0.25, 0.5], ["Al", "2c", 0.25, 0.25, 0.8873]], "relaxed_in": "r²SCAN", "before_relaxation": {"source": "a calculated one from the Open Quantum Materials Database", "space_group": "P4/nmm", "origin_choice": 2, "cell": {"a": 4.452, "c": 10.412}, "sites": [["La", "2c", 0.25, 0.25, 0.2433], ["Pd", "2a", 0.75, 0.25, 0], ["Ag", "2c", 0.25, 0.25, 0.6371], ["Al", "2b", 0.75, 0.25, 0.5], ["Al", "2c", 0.25, 0.25, 0.886]]}}, "values": {"formation_energy_eV_per_atom": -0.617, "energy_above_hull_meV_per_atom": 56, "cohesive_energy_eV_per_atom": 4.23, "band_gap_eV": 0.0, "states_at_fermi_level_per_eV_per_atom": 0.64, "unenhanced_sommerfeld_coefficient_mJ_per_K2_per_mol_of_atoms": 1.51, "density_g_per_cm3": 6.56, "volume_Å3_per_atom": 20.6, "magnetic_order": "none", "dimensions_of_bonding": 3, "is_polar": false, "nearest_neighbours_Å": {"Pd–Al": 2.51, "Ag–Al": 2.63, "La–Ag": 3.37}, "neighbours": {"La": "4 Ag at 3.37 Å, 4 Pd at 3.39 Å and 8 Al (4 at 3.42 and 4 at 3.49 Å)", "Pd": "4 Al at 2.51 Å, 4 Pd at 3.13 Å and 4 La at 3.39 Å", "Ag": "5 Al (1 at 2.63 and 4 at 2.64 Å) and 4 La at 3.37 Å", "Al1": "4 Ag at 2.64 Å, 4 Al at 3.13 Å and 4 La at 3.49 Å [distorted cuboctahedron]", "Al2": "4 Pd at 2.51 Å, 1 Ag at 2.63 Å and 4 La at 3.42 Å"}, "lowest_mixture_of_other_formulas": [{"formula": "LaPd2Al3", "space_group": "P6/mmm", "share_of_atoms": 0.6, "formation_energy_eV_per_atom": -0.877, "structure_is_from": "the Materials Project"}, {"formula": "LaAgAl", "space_group": "Imm2", "share_of_atoms": 0.163, "formation_energy_eV_per_atom": -0.439, "structure_is_by_analogy": true}, {"formula": "La14Ag51", "space_group": "P-6", "share_of_atoms": 0.128, "formation_energy_eV_per_atom": -0.253, "structure_is_from": "the Materials Project"}, {"formula": "La2Ag5Al5", "space_group": "Pmmm", "share_of_atoms": 0.11, "formation_energy_eV_per_atom": -0.394, "structure_is_from": "Alexandria"}], "energy_above_that_mixture_meV_per_atom": 56}, "notes_on_the_results": {"notes": ["No lower state came from starting with parallel or opposed spins."]}, "run_times": {"relaxation_and_ground_state": ["The learned potential PET-MAD, first guess at the structure, which DFT may not use (10 atoms): 10 s on 4 vCPUs (AMD EPYC).", "r²SCAN single point, 8 runs (10 atoms): from 10 s (192 k-points, light settings) to 25 s (192 k-points, spin-polarised, light settings) on 4 vCPUs (AMD EPYC), summing to 2.3 min.", "r²SCAN single point, 4 runs (20 atoms, spin-polarised, light settings): from 13 s (98 k-points) to 17 s (96 k-points) on 16 vCPUs (AMD EPYC), summing to 57 s.", "r²SCAN relaxation, 2 runs (10 atoms): 8 s (196 k-points, 5 steps) and 9 s (432 k-points, 4 steps) on 16 vCPUs (AMD EPYC).", "r²SCAN single point with band energies (10 atoms, 256 k-points, bands at 121 k-points): 9 s on 16 vCPUs (AMD EPYC).", "Together these used 32 vCPU-minutes."]}}